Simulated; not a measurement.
{"material": "amorphous Ba₀.₈Hf₀.₂O₁.₂ on 4H-SiC", "family": "amorphous insulators on GaN and silicon carbide", "design": {"channel": "4H-SiC", "host": "Ba", "guest": "Hf", "share": 0.2, "nitrogen": 0}, "what": "one periodic stack of amorphous Ba₀.₈Hf₀.₂O₁.₂ and 4H-SiC(0001), with two interfaces", "formula": "Ba32Hf8C120H24O60Si120", "method": "Quenched from the melt with the learned potential PET-MAD, and partly relaxed in r²SCAN with the channel's inner planes held. The barriers use this stack's line-up, HSE06 edges for the channel, and dielectric-dependent PBE0 edges for the vibrating glass. The channel is two mirrored halves, whose backs are capped with hydrogen and face each other across a gap.", "check_against_measurements": {"summary": "Barriers for holes were compared with 18 photoemission values from three groups, mostly of simple oxides on GaN. A change of insulator within one group's values was 0.63 eV off, against 1.03 eV for predicting no change, but among the metal oxides alone it was hardly better than predicting no change. Barriers for electrons failed the same check (1.6 eV off, no better than no change), and oxynitrides, the interface's own dipole and the other properties are unchecked.", "properties": {"barrier for holes": {"bar": "missed, with an error in a change of 0.63 eV, where 0.5 was allowed and predicting no change gives 1.03", "least_change_taken_as_resolved": "0.65 eV"}}, "failed": {"barrier for electrons": "an error in a change of 1.63 eV, against a bar of 0.50 and 1.60 for predicting no change"}}, "known_limit": "Against 12 measured cases on GaN and SiC, ten of this method's conduction edges were within about 0.8 eV, as often high as low. MgO's was about 3 eV too low, and that of an oxide of Al and Ti 1.5 eV too high. So a change in the barrier for electrons between insulators was no better than predicting none.", "caveats": ["By our own rule, a cell is partly crystallised if its cations' strongest Bragg peak is over half a perfect crystal's. Glassy ones have 0.15 to 0.4 of it, and some lie between.", "The hybrid's gaps of these glasses can miss those of real films by about 2 eV either way. Silica's is 9.9 eV against a measured 8.9 (Afanas'ev and Stesmans, 2000), and MgO's barriers on GaN are 2.3 eV for holes and 0.1 for electrons, against a measured 1.2 and 2.8 (Supardan and colleagues, 2019)."], "quench_ps": 13.8, "partly_crystallised": false, "strongest_bragg_peak_of_the_cations": 0.332, "barriers_ev": {"electrons": -1.892, "holes": 2.977}, "r2scan_gap_at_one_k_point_ev": 0.262, "largest_force_left_ev_angstrom": 0.226, "structure_from_learned_potential": {"lattice_angstrom": [[9.228, 5.328, 0.0], [-9.228, 5.328, 0.0], [0.0, 0.0, 52.955]], "sites_fractional": [["Si", 0.9898, 0.4949, 0.518], ["Si", 0.1654, 0.8365, 0.52], ["Si", 0.0048, 0.0133, 0.5177], ["Si", 0.165, 0.3372, 0.5182], ["Si", 0.3316, 0.667, 0.5185], ["Si", 0.3342, 0.1718, 0.5187], ["Si", 0.4988, 0.5021, 0.5202], ["Si", 0.6723, 0.8351, 0.5178], ["Si", 0.5051, 0.9963, 0.5188], ["Si", 0.6635, 0.3317, 0.5182], ["Si", 0.8328, 0.6662, 0.5187], ["Si", 0.8336, 0.1673, 0.5062], ["C", 0.1618, 0.666, 0.507], ["C", 0.3365, 0.0014, 0.5074], ["C", 0.17, 0.1732, 0.5053], ["C", 0.3329, 0.5015, 0.5063], ["C", 0.5017, 0.8315, 0.5059], ["C", 0.5001, 0.3362, 0.5063], ["C", 0.6665, 0.6663, 0.5064], ["C", 0.8347, 0.0007, 0.504], ["C", 0.6652, 0.1661, 0.5049], ["C", 0.8291, 0.499, 0.5054], ["C", 0.0001, 0.8387, 0.507], ["C", 0.0001, 0.3355, 0.5043], ["Si", 0.1656, 0.6671, 0.4709], ["Si", 0.3333, 0.9996, 0.4711], ["Si", 0.1682, 0.168, 0.4702], ["Si", 0.3341, 0.5002, 0.4707], ["Si", 0.4994, 0.8321, 0.4704], ["Si", 0.4999, 0.3348, 0.4707], ["Si", 0.6657, 0.6655, 0.4707], ["Si", 0.8335, 0.9983, 0.4686], ["Si", 0.6644, 0.1665, 0.4689], ["Si", 0.8323, 0.5006, 0.4702], ["Si", 0.0005, 0.8343, 0.4709], ["Si", 0.0019, 0.3355, 0.4687], ["C", 0.1667, 0.5, 0.4582], ["C", 0.3333, 0.8333, 0.4582], ["C", 0.1667, 1.0, 0.4582], ["C", 0.3333, 0.3333, 0.4582], ["C", 0.5, 0.6667, 0.4582], ["C", 0.5, 0.1667, 0.4582], ["C", 0.6667, 0.5, 0.4582], ["C", 0.8333, 0.8333, 0.4582], ["C", 0.6667, 1.0, 0.4582], ["C", 0.8333, 0.3333, 0.4582], ["C", 0.0, 0.6667, 0.4582], ["C", 0.0, 0.1667, 0.4582], ["Si", 0.1667, 0.5, 0.4224], ["Si", 0.3333, 0.8333, 0.4224], ["Si", 0.1667, 1.0, 0.4224], ["Si", 0.3333, 0.3333, 0.4224], ["Si", 0.5, 0.6667, 0.4224], ["Si", 0.5, 0.1667, 0.4224], ["Si", 0.6667, 0.5, 0.4224], ["Si", 0.8333, 0.8333, 0.4224], ["Si", 0.6667, 1.0, 0.4224], ["Si", 0.8333, 0.3333, 0.4224], ["Si", 0.0, 0.6667, 0.4224], ["Si", 0.0, 0.1667, 0.4224], ["C", 0.1667, 0.6667, 0.4105], ["C", 0.3333, 0.0, 0.4105], ["C", 0.1667, 0.1667, 0.4105], ["C", 0.3333, 0.5, 0.4105], ["C", 0.5, 0.8333, 0.4105], ["C", 0.5, 0.3333, 0.4105], ["C", 0.6667, 0.6667, 0.4105], ["C", 0.8333, 0.0, 0.4105], ["C", 0.6667, 0.1667, 0.4105], ["C", 0.8333, 0.5, 0.4105], ["C", 0.0, 0.8333, 0.4105], ["C", 0.0, 0.3333, 0.4105], ["Si", 0.1667, 0.6667, 0.3749], ["Si", 0.3333, 0.0, 0.3749], ["Si", 0.1667, 0.1667, 0.3749], ["Si", 0.3333, 0.5, 0.3749], ["Si", 0.5, 0.8333, 0.3749], ["Si", 0.5, 0.3333, 0.3749], ["Si", 0.6667, 0.6667, 0.3749], ["Si", 0.8333, 0.0, 0.3749], ["Si", 0.6667, 0.1667, 0.3749], ["Si", 0.8333, 0.5, 0.3749], ["Si", 0.0, 0.8333, 0.3749], ["Si", 0.0, 0.3333, 0.3749], ["C", 1.0, 0.5, 0.3631], ["C", 0.1667, 0.8333, 0.3631], ["C", 0.0, 0.0, 0.3631], ["C", 0.1667, 0.3333, 0.3631], ["C", 0.3333, 0.6667, 0.3631], ["C", 0.3333, 0.1667, 0.3631], ["C", 0.5, 0.5, 0.3631], ["C", 0.6667, 0.8333, 0.3631], ["C", 0.5, 1.0, 0.3631], ["C", 0.6667, 0.3333, 0.3631], ["C", 0.8333, 0.6667, 0.3631], ["C", 0.8333, 0.1667, 0.3631], ["Si", 1.0, 0.5, 0.3273], ["Si", 0.1667, 0.8333, 0.3273], ["Si", 0.0, 0.0, 0.3273], ["Si", 0.1667, 0.3333, 0.3273], ["Si", 0.3333, 0.6667, 0.3273], ["Si", 0.3333, 0.1667, 0.3273], ["Si", 0.5, 0.5, 0.3273], ["Si", 0.6667, 0.8333, 0.3273], ["Si", 0.5, 1.0, 0.3273], ["Si", 0.6667, 0.3333, 0.3273], ["Si", 0.8333, 0.6667, 0.3273], ["Si", 0.8333, 0.1667, 0.3273], ["C", 0.1667, 0.6667, 0.3154], ["C", 0.3333, 0.0, 0.3154], ["C", 0.1667, 0.1667, 0.3154], ["C", 0.3333, 0.5, 0.3154], ["C", 0.5, 0.8333, 0.3154], ["C", 0.5, 0.3333, 0.3154], ["C", 0.6667, 0.6667, 0.3154], ["C", 0.8333, 0.0, 0.3154], ["C", 0.6667, 0.1667, 0.3154], ["C", 0.8333, 0.5, 0.3154], ["C", 0.0, 0.8333, 0.3154], ["C", 0.0, 0.3333, 0.3154], ["H", 0.1667, 0.6667, 0.2952], ["H", 0.3333, 0.0, 0.2952], ["H", 0.1667, 0.1667, 0.2952], ["H", 0.3333, 0.5, 0.2952], ["H", 0.5, 0.8333, 0.2952], ["H", 0.5, 0.3333, 0.2952], ["H", 0.6667, 0.6667, 0.2952], ["H", 0.8333, 0.0, 0.2952], ["H", 0.6667, 0.1667, 0.2952], ["H", 0.8333, 0.5, 0.2952], ["H", 0.0, 0.8333, 0.2952], ["H", 0.0, 0.3333, 0.2952], ["Si", 0.0075, 0.5062, 0.0012], ["Si", 0.1737, 0.8367, 0.0009], ["Si", 0.003, 0.9978, 0.9991], ["Si", 0.1584, 0.3246, 0.0002], ["Si", 0.3363, 0.6674, 0.9992], ["Si", 0.3254, 0.1619, 0.0001], ["Si", 0.4912, 0.4913, 0.9979], ["Si", 0.6674, 0.8425, 0.9975], ["Si", 0.5013, 0.0098, 0.9993], ["Si", 0.6677, 0.337, 0.0007], ["Si", 0.8392, 0.6684, 0.9992], ["Si", 0.8328, 0.1761, 0.9999], ["C", 0.1719, 0.6696, 0.0124], ["C", 0.3349, 0.0024, 0.0129], ["C", 0.1626, 0.1634, 0.0128], ["C", 0.3299, 0.4967, 0.0112], ["C", 0.5011, 0.8382, 0.0109], ["C", 0.4979, 0.3316, 0.0115], ["C", 0.6657, 0.6672, 0.0088], ["C", 0.8362, 0.0056, 0.0101], ["C", 0.6674, 0.171, 0.0125], ["C", 0.8365, 0.503, 0.0121], ["C", 0.0019, 0.833, 0.0121], ["C", 0.9995, 0.3364, 0.0126], ["Si", 0.168, 0.6672, 0.0477], ["Si", 0.3338, 0.0005, 0.0477], ["Si", 0.1657, 0.1657, 0.0477], ["Si", 0.333, 0.4993, 0.047], ["Si", 0.5003, 0.8343, 0.0468], ["Si", 0.4993, 0.333, 0.0472], ["Si", 0.6662, 0.6668, 0.0462], ["Si", 0.8339, 0.0011, 0.0466], ["Si", 0.6665, 0.1671, 0.0477], ["Si", 0.8339, 0.5007, 0.0476], ["Si", 0.0003, 0.8334, 0.0475], ["Si", 0.9998, 0.3336, 0.0478], ["C", 0.1667, 0.5, 0.0593], ["C", 0.3333, 0.8333, 0.0593], ["C", 0.1667, 1.0, 0.0593], ["C", 0.3333, 0.3333, 0.0593], ["C", 0.5, 0.6667, 0.0593], ["C", 0.5, 0.1667, 0.0593], ["C", 0.6667, 0.5, 0.0593], ["C", 0.8333, 0.8333, 0.0593], ["C", 0.6667, 1.0, 0.0593], ["C", 0.8333, 0.3333, 0.0593], ["C", 0.0, 0.6667, 0.0593], ["C", 0.0, 0.1667, 0.0593], ["Si", 0.1667, 0.5, 0.0951], ["Si", 0.3333, 0.8333, 0.0951], ["Si", 0.1667, 1.0, 0.0951], ["Si", 0.3333, 0.3333, 0.0951], ["Si", 0.5, 0.6667, 0.0951], ["Si", 0.5, 0.1667, 0.0951], ["Si", 0.6667, 0.5, 0.0951], ["Si", 0.8333, 0.8333, 0.0951], ["Si", 0.6667, 1.0, 0.0951], ["Si", 0.8333, 0.3333, 0.0951], ["Si", 0.0, 0.6667, 0.0951], ["Si", 0.0, 0.1667, 0.0951], ["C", 0.1667, 0.6667, 0.107], ["C", 0.3333, 0.0, 0.107], ["C", 0.1667, 0.1667, 0.107], ["C", 0.3333, 0.5, 0.107], ["C", 0.5, 0.8333, 0.107], ["C", 0.5, 0.3333, 0.107], ["C", 0.6667, 0.6667, 0.107], ["C", 0.8333, 0.0, 0.107], ["C", 0.6667, 0.1667, 0.107], ["C", 0.8333, 0.5, 0.107], ["C", 0.0, 0.8333, 0.107], ["C", 0.0, 0.3333, 0.107], ["Si", 0.1667, 0.6667, 0.1427], ["Si", 0.3333, 0.0, 0.1427], ["Si", 0.1667, 0.1667, 0.1427], ["Si", 0.3333, 0.5, 0.1427], ["Si", 0.5, 0.8333, 0.1427], ["Si", 0.5, 0.3333, 0.1427], ["Si", 0.6667, 0.6667, 0.1427], ["Si", 0.8333, 0.0, 0.1427], ["Si", 0.6667, 0.1667, 0.1427], ["Si", 0.8333, 0.5, 0.1427], ["Si", 0.0, 0.8333, 0.1427], ["Si", 0.0, 0.3333, 0.1427], ["C", 1.0, 0.5, 0.1544], ["C", 0.1667, 0.8333, 0.1544], ["C", 0.0, 0.0, 0.1544], ["C", 0.1667, 0.3333, 0.1544], ["C", 0.3333, 0.6667, 0.1544], ["C", 0.3333, 0.1667, 0.1544], ["C", 0.5, 0.5, 0.1544], ["C", 0.6667, 0.8333, 0.1544], ["C", 0.5, 1.0, 0.1544], ["C", 0.6667, 0.3333, 0.1544], ["C", 0.8333, 0.6667, 0.1544], ["C", 0.8333, 0.1667, 0.1544], ["Si", 1.0, 0.5, 0.1902], ["Si", 0.1667, 0.8333, 0.1902], ["Si", 0.0, 0.0, 0.1902], ["Si", 0.1667, 0.3333, 0.1902], ["Si", 0.3333, 0.6667, 0.1902], ["Si", 0.3333, 0.1667, 0.1902], ["Si", 0.5, 0.5, 0.1902], ["Si", 0.6667, 0.8333, 0.1902], ["Si", 0.5, 1.0, 0.1902], ["Si", 0.6667, 0.3333, 0.1902], ["Si", 0.8333, 0.6667, 0.1902], ["Si", 0.8333, 0.1667, 0.1902], ["C", 0.1667, 0.6667, 0.2021], ["C", 0.3333, 0.0, 0.2021], ["C", 0.1667, 0.1667, 0.2021], ["C", 0.3333, 0.5, 0.2021], ["C", 0.5, 0.8333, 0.2021], ["C", 0.5, 0.3333, 0.2021], ["C", 0.6667, 0.6667, 0.2021], ["C", 0.8333, 0.0, 0.2021], ["C", 0.6667, 0.1667, 0.2021], ["C", 0.8333, 0.5, 0.2021], ["C", 0.0, 0.8333, 0.2021], ["C", 0.0, 0.3333, 0.2021], ["H", 0.1667, 0.6667, 0.2223], ["H", 0.3333, 0.0, 0.2223], ["H", 0.1667, 0.1667, 0.2223], ["H", 0.3333, 0.5, 0.2223], ["H", 0.5, 0.8333, 0.2223], ["H", 0.5, 0.3333, 0.2223], ["H", 0.6667, 0.6667, 0.2223], ["H", 0.8333, 0.0, 0.2223], ["H", 0.6667, 0.1667, 0.2223], ["H", 0.8333, 0.5, 0.2223], ["H", 0.0, 0.8333, 0.2223], ["H", 0.0, 0.3333, 0.2223], ["Ba", 0.8208, 0.869, 0.6396], ["O", 0.1829, 0.8382, 0.9704], ["Ba", 0.4156, 0.8618, 0.9374], ["O", 0.682, 0.721, 0.6773], ["O", 0.9615, 0.4602, 0.5478], ["O", 0.8133, 0.5246, 0.8632], ["Ba", 0.2537, 0.9892, 0.6485], ["O", 0.8095, 0.0317, 0.8352], ["O", 0.1449, 0.222, 0.736], ["O", 0.3118, 0.2246, 0.6764], ["O", 0.1885, 0.5294, 0.6205], ["O", 0.5228, 0.8885, 0.697], ["O", 0.6554, 0.9391, 0.9018], ["O", 0.8283, 0.2059, 0.9691], ["O", 0.966, 0.3526, 0.9204], ["Ba", 0.8156, 0.1818, 0.5651], ["Hf", 0.5401, 0.6774, 0.7039], ["O", 0.1617, 0.9957, 0.7897], ["O", 0.653, 0.0601, 0.7703], ["O", 0.3289, 0.1811, 0.5491], ["Ba", 0.9418, 0.8995, 0.8164], ["O", 0.4705, 0.4674, 0.9673], ["O", 0.0033, 0.0498, 0.5472], ["O", 0.0038, 0.974, 0.9682], ["O", 0.5932, 0.7856, 0.7382], ["Ba", 0.846, 0.6051, 0.6976], ["O", 0.5664, 0.5151, 0.717], ["Ba", 0.4713, 0.236, 0.9406], ["O", 0.8427, 0.664, 0.7917], ["O", 0.7457, 0.0058, 0.6058], ["Ba", 0.674, 0.1178, 0.8692], ["O", 0.7084, 0.8578, 0.5475], ["Hf", 0.7872, 0.1216, 0.8029], ["O", 0.6404, 0.1651, 0.8206], ["O", 0.8621, 0.6706, 0.9677], ["O", 0.163, 0.8411, 0.551], ["Ba", 0.4349, 0.0965, 0.7897], ["Ba", 0.7796, 0.4414, 0.8175], ["Ba", 0.9783, 0.4734, 0.6461], ["O", 0.8278, 0.1035, 0.7122], ["O", 0.5382, 0.237, 0.8874], ["Hf", 0.8581, 0.3817, 0.9488], ["O", 0.835, 0.657, 0.5492], ["O", 0.992, 0.7597, 0.7302], ["O", 0.6238, 0.2037, 0.6626], ["O", 0.7816, 0.0749, 0.6572], ["O", 0.6043, 0.6337, 0.6187], ["O", 0.9047, 0.046, 0.7837], ["Ba", 0.8833, 0.0656, 0.9372], ["O", 0.6024, 0.1485, 0.7208], ["O", 0.5359, 0.999, 0.5488], ["Ba", 0.0325, 0.5812, 0.8926], ["O", 0.0613, 0.7269, 0.6637], ["Hf", 0.5517, 0.9547, 0.7391], ["Ba", 0.1226, 0.2979, 0.6924], ["O", 0.921, 0.328, 0.7947], ["Ba", 0.5365, 0.7619, 0.5796], ["Ba", 0.2409, 0.4575, 0.9398], ["O", 0.1268, 0.2948, 0.9703], ["Ba", 0.9513, 0.8764, 0.5772], ["Ba", 0.1801, 0.2516, 0.782], ["Ba", 0.6531, 0.662, 0.9412], ["Ba", 0.5316, 0.3973, 0.6582], ["Ba", 0.1318, 0.6168, 0.5773], ["O", 0.99, 0.4574, 0.7011], ["Ba", 0.8764, 0.305, 0.7423], ["O", 0.5061, 0.0378, 0.9692], ["O", 0.3384, 0.6634, 0.9685], ["Ba", 0.2065, 0.7203, 0.7032], ["O", 0.6703, 0.8621, 0.9669], ["O", 0.3526, 0.8848, 0.7473], ["Hf", 0.6765, 0.091, 0.6882], ["O", 0.7436, 0.2885, 0.609], ["O", 0.4562, 0.3267, 0.7736], ["O", 0.5704, 0.5586, 0.8947], ["Ba", 0.3769, 0.0325, 0.5787], ["O", 0.6563, 0.3045, 0.5482], ["Ba", 0.6175, 0.5872, 0.7662], ["Ba", 0.4148, 0.691, 0.6417], ["Hf", 0.6627, 0.443, 0.8897], ["Ba", 0.3987, 0.232, 0.7245], ["Ba", 0.9224, 0.9621, 0.7394], ["Ba", 0.7514, 0.8172, 0.8794], ["O", 0.1422, 0.3459, 0.548], ["O", 0.347, 0.5759, 0.6881], ["O", 0.1646, 0.0285, 0.6087], ["Hf", 0.0281, 0.822, 0.9464], ["O", 0.4972, 0.5046, 0.551], ["O", 0.2999, 0.1465, 0.9704], ["Ba", 0.6761, 0.4743, 0.5803], ["O", 0.0172, 0.5134, 0.9698], ["O", 0.3314, 0.6724, 0.549], ["O", 0.7797, 0.4693, 0.9206], ["O", 0.9082, 0.8462, 0.9189], ["Ba", 0.0934, 0.752, 0.7708], ["O", 0.4612, 0.9578, 0.6238], ["Ba", 0.2556, 0.3023, 0.5813], ["O", 0.1411, 0.7769, 0.9208], ["O", 0.682, 0.3522, 0.9697], ["Hf", 0.6691, 0.1058, 0.6281]]}, "structure_after_r2scan": {"lattice_angstrom": [[9.228, 5.328, 0.0], [-9.228, 5.328, 0.0], [0.0, 0.0, 52.955]], "sites_fractional": [["Si", 0.9865, 0.4912, 0.5178], ["Si", 0.1627, 0.8318, 0.5199], ["Si", 0.0043, 0.0128, 0.5179], ["Si", 0.1653, 0.338, 0.5182], ["Si", 0.3332, 0.6673, 0.518], ["Si", 0.3337, 0.1691, 0.5189], ["Si", 0.4981, 0.4995, 0.5197], ["Si", 0.6712, 0.8344, 0.5173], ["Si", 0.504, 0.995, 0.5183], ["Si", 0.6625, 0.3284, 0.5176], ["Si", 0.8294, 0.6625, 0.5184], ["Si", 0.8335, 0.1667, 0.5066], ["C", 0.1609, 0.6632, 0.5073], ["C", 0.3341, 0.9987, 0.5077], ["C", 0.1701, 0.1726, 0.5058], ["C", 0.3332, 0.501, 0.5063], ["C", 0.5014, 0.831, 0.5055], ["C", 0.4988, 0.3336, 0.5064], ["C", 0.665, 0.6649, 0.5063], ["C", 0.8346, 0.0003, 0.5042], ["C", 0.6646, 0.1642, 0.5045], ["C", 0.8276, 0.4972, 0.5053], ["C", 0.9982, 0.8367, 0.5076], ["C", 0.9999, 0.3343, 0.5043], ["Si", 0.1652, 0.6664, 0.4709], ["Si", 0.3329, 0.9991, 0.4711], ["Si", 0.1684, 0.1681, 0.4703], ["Si", 0.3341, 0.5, 0.4706], ["Si", 0.4996, 0.832, 0.4702], ["Si", 0.4997, 0.3343, 0.4706], ["Si", 0.6653, 0.6653, 0.4705], ["Si", 0.8335, 0.9985, 0.4685], ["Si", 0.6648, 0.1662, 0.4687], ["Si", 0.832, 0.5002, 0.4701], ["Si", 0.0002, 0.8341, 0.471], ["Si", 0.0016, 0.3349, 0.4686], ["C", 0.1667, 0.5, 0.4582], ["C", 0.3333, 0.8333, 0.4582], ["C", 0.1667, 1.0, 0.4582], ["C", 0.3333, 0.3333, 0.4582], ["C", 0.5, 0.6667, 0.4582], ["C", 0.5, 0.1667, 0.4582], ["C", 0.6667, 0.5, 0.4582], ["C", 0.8333, 0.8333, 0.4582], ["C", 0.6667, 1.0, 0.4582], ["C", 0.8333, 0.3333, 0.4582], ["C", 0.0, 0.6667, 0.4582], ["C", 0.0, 0.1667, 0.4582], ["Si", 0.1667, 0.5, 0.4224], ["Si", 0.3333, 0.8333, 0.4224], ["Si", 0.1667, 1.0, 0.4224], ["Si", 0.3333, 0.3333, 0.4224], ["Si", 0.5, 0.6667, 0.4224], ["Si", 0.5, 0.1667, 0.4224], ["Si", 0.6667, 0.5, 0.4224], ["Si", 0.8333, 0.8333, 0.4224], ["Si", 0.6667, 1.0, 0.4224], ["Si", 0.8333, 0.3333, 0.4224], ["Si", 0.0, 0.6667, 0.4224], ["Si", 0.0, 0.1667, 0.4224], ["C", 0.1667, 0.6667, 0.4105], ["C", 0.3333, 0.0, 0.4105], ["C", 0.1667, 0.1667, 0.4105], ["C", 0.3333, 0.5, 0.4105], ["C", 0.5, 0.8333, 0.4105], ["C", 0.5, 0.3333, 0.4105], ["C", 0.6667, 0.6667, 0.4105], ["C", 0.8333, 0.0, 0.4105], ["C", 0.6667, 0.1667, 0.4105], ["C", 0.8333, 0.5, 0.4105], ["C", 0.0, 0.8333, 0.4105], ["C", 0.0, 0.3333, 0.4105], ["Si", 0.1667, 0.6667, 0.3749], ["Si", 0.3333, 0.0, 0.3749], ["Si", 0.1667, 0.1667, 0.3749], ["Si", 0.3333, 0.5, 0.3749], ["Si", 0.5, 0.8333, 0.3749], ["Si", 0.5, 0.3333, 0.3749], ["Si", 0.6667, 0.6667, 0.3749], ["Si", 0.8333, 0.0, 0.3749], ["Si", 0.6667, 0.1667, 0.3749], ["Si", 0.8333, 0.5, 0.3749], ["Si", 0.0, 0.8333, 0.3749], ["Si", 0.0, 0.3333, 0.3749], ["C", 1.0, 0.5, 0.3631], ["C", 0.1667, 0.8333, 0.3631], ["C", 0.0, 0.0, 0.3631], ["C", 0.1667, 0.3333, 0.3631], ["C", 0.3333, 0.6667, 0.3631], ["C", 0.3333, 0.1667, 0.3631], ["C", 0.5, 0.5, 0.3631], ["C", 0.6667, 0.8333, 0.3631], ["C", 0.5, 1.0, 0.3631], ["C", 0.6667, 0.3333, 0.3631], ["C", 0.8333, 0.6667, 0.3631], ["C", 0.8333, 0.1667, 0.3631], ["Si", 1.0, 0.5, 0.3273], ["Si", 0.1667, 0.8333, 0.3273], ["Si", 0.0, 0.0, 0.3273], ["Si", 0.1667, 0.3333, 0.3273], ["Si", 0.3333, 0.6667, 0.3273], ["Si", 0.3333, 0.1667, 0.3273], ["Si", 0.5, 0.5, 0.3273], ["Si", 0.6667, 0.8333, 0.3273], ["Si", 0.5, 1.0, 0.3273], ["Si", 0.6667, 0.3333, 0.3273], ["Si", 0.8333, 0.6667, 0.3273], ["Si", 0.8333, 0.1667, 0.3273], ["C", 0.1667, 0.6667, 0.3154], ["C", 0.3333, 0.0, 0.3154], ["C", 0.1667, 0.1667, 0.3154], ["C", 0.3333, 0.5, 0.3154], ["C", 0.5, 0.8333, 0.3154], ["C", 0.5, 0.3333, 0.3154], ["C", 0.6667, 0.6667, 0.3154], ["C", 0.8333, 0.0, 0.3154], ["C", 0.6667, 0.1667, 0.3154], ["C", 0.8333, 0.5, 0.3154], ["C", 0.0, 0.8333, 0.3154], ["C", 0.0, 0.3333, 0.3154], ["H", 0.1667, 0.6667, 0.2952], ["H", 0.3333, 0.0, 0.2952], ["H", 0.1667, 0.1667, 0.2952], ["H", 0.3333, 0.5, 0.2952], ["H", 0.5, 0.8333, 0.2952], ["H", 0.5, 0.3333, 0.2952], ["H", 0.6667, 0.6667, 0.2952], ["H", 0.8333, 0.0, 0.2952], ["H", 0.6667, 0.1667, 0.2952], ["H", 0.8333, 0.5, 0.2952], ["H", 0.0, 0.8333, 0.2952], ["H", 0.0, 0.3333, 0.2952], ["Si", 0.0058, 0.5043, 0.0014], ["Si", 0.1738, 0.8356, 0.0013], ["Si", 0.0035, 0.9974, 0.9996], ["Si", 0.1579, 0.3237, 0.0006], ["Si", 0.3343, 0.664, 0.9995], ["Si", 0.3267, 0.1626, 0.0003], ["Si", 0.4919, 0.4908, 0.9984], ["Si", 0.6662, 0.8384, 0.9975], ["Si", 0.5009, 0.0076, 0.9995], ["Si", 0.6674, 0.3357, 0.0008], ["Si", 0.8388, 0.6673, 0.9997], ["Si", 0.8322, 0.1739, 0.0004], ["C", 0.1708, 0.6678, 0.0123], ["C", 0.3349, 0.0019, 0.0127], ["C", 0.1634, 0.163, 0.0129], ["C", 0.3296, 0.4951, 0.0113], ["C", 0.5002, 0.8358, 0.0106], ["C", 0.4984, 0.3309, 0.0115], ["C", 0.6658, 0.6659, 0.0089], ["C", 0.8353, 0.0034, 0.0099], ["C", 0.6666, 0.1694, 0.0125], ["C", 0.8357, 0.5016, 0.012], ["C", 0.002, 0.8321, 0.0122], ["C", 0.9988, 0.3352, 0.0127], ["Si", 0.1677, 0.6668, 0.0478], ["Si", 0.3339, 0.0005, 0.0477], ["Si", 0.1659, 0.1657, 0.0478], ["Si", 0.3327, 0.4989, 0.0471], ["Si", 0.5, 0.8339, 0.0468], ["Si", 0.4995, 0.3327, 0.0473], ["Si", 0.6662, 0.6664, 0.0463], ["Si", 0.8338, 0.0008, 0.0467], ["Si", 0.6663, 0.1669, 0.0477], ["Si", 0.8337, 0.5004, 0.0477], ["Si", 0.0004, 0.8332, 0.0476], ["Si", 0.9997, 0.3336, 0.0479], ["C", 0.1667, 0.5, 0.0593], ["C", 0.3333, 0.8333, 0.0593], ["C", 0.1667, 1.0, 0.0593], ["C", 0.3333, 0.3333, 0.0593], ["C", 0.5, 0.6667, 0.0593], ["C", 0.5, 0.1667, 0.0593], ["C", 0.6667, 0.5, 0.0593], ["C", 0.8333, 0.8333, 0.0593], ["C", 0.6667, 1.0, 0.0593], ["C", 0.8333, 0.3333, 0.0593], ["C", 0.0, 0.6667, 0.0593], ["C", 0.0, 0.1667, 0.0593], ["Si", 0.1667, 0.5, 0.0951], ["Si", 0.3333, 0.8333, 0.0951], ["Si", 0.1667, 1.0, 0.0951], ["Si", 0.3333, 0.3333, 0.0951], ["Si", 0.5, 0.6667, 0.0951], ["Si", 0.5, 0.1667, 0.0951], ["Si", 0.6667, 0.5, 0.0951], ["Si", 0.8333, 0.8333, 0.0951], ["Si", 0.6667, 1.0, 0.0951], ["Si", 0.8333, 0.3333, 0.0951], ["Si", 0.0, 0.6667, 0.0951], ["Si", 0.0, 0.1667, 0.0951], ["C", 0.1667, 0.6667, 0.107], ["C", 0.3333, 0.0, 0.107], ["C", 0.1667, 0.1667, 0.107], ["C", 0.3333, 0.5, 0.107], ["C", 0.5, 0.8333, 0.107], ["C", 0.5, 0.3333, 0.107], ["C", 0.6667, 0.6667, 0.107], ["C", 0.8333, 0.0, 0.107], ["C", 0.6667, 0.1667, 0.107], ["C", 0.8333, 0.5, 0.107], ["C", 0.0, 0.8333, 0.107], ["C", 0.0, 0.3333, 0.107], ["Si", 0.1667, 0.6667, 0.1427], ["Si", 0.3333, 0.0, 0.1427], ["Si", 0.1667, 0.1667, 0.1427], ["Si", 0.3333, 0.5, 0.1427], ["Si", 0.5, 0.8333, 0.1427], ["Si", 0.5, 0.3333, 0.1427], ["Si", 0.6667, 0.6667, 0.1427], ["Si", 0.8333, 0.0, 0.1427], ["Si", 0.6667, 0.1667, 0.1427], ["Si", 0.8333, 0.5, 0.1427], ["Si", 0.0, 0.8333, 0.1427], ["Si", 0.0, 0.3333, 0.1427], ["C", 1.0, 0.5, 0.1544], ["C", 0.1667, 0.8333, 0.1544], ["C", 0.0, 0.0, 0.1544], ["C", 0.1667, 0.3333, 0.1544], ["C", 0.3333, 0.6667, 0.1544], ["C", 0.3333, 0.1667, 0.1544], ["C", 0.5, 0.5, 0.1544], ["C", 0.6667, 0.8333, 0.1544], ["C", 0.5, 1.0, 0.1544], ["C", 0.6667, 0.3333, 0.1544], ["C", 0.8333, 0.6667, 0.1544], ["C", 0.8333, 0.1667, 0.1544], ["Si", 1.0, 0.5, 0.1902], ["Si", 0.1667, 0.8333, 0.1902], ["Si", 0.0, 0.0, 0.1902], ["Si", 0.1667, 0.3333, 0.1902], ["Si", 0.3333, 0.6667, 0.1902], ["Si", 0.3333, 0.1667, 0.1902], ["Si", 0.5, 0.5, 0.1902], ["Si", 0.6667, 0.8333, 0.1902], ["Si", 0.5, 1.0, 0.1902], ["Si", 0.6667, 0.3333, 0.1902], ["Si", 0.8333, 0.6667, 0.1902], ["Si", 0.8333, 0.1667, 0.1902], ["C", 0.1667, 0.6667, 0.2021], ["C", 0.3333, 0.0, 0.2021], ["C", 0.1667, 0.1667, 0.2021], ["C", 0.3333, 0.5, 0.2021], ["C", 0.5, 0.8333, 0.2021], ["C", 0.5, 0.3333, 0.2021], ["C", 0.6667, 0.6667, 0.2021], ["C", 0.8333, 0.0, 0.2021], ["C", 0.6667, 0.1667, 0.2021], ["C", 0.8333, 0.5, 0.2021], ["C", 0.0, 0.8333, 0.2021], ["C", 0.0, 0.3333, 0.2021], ["H", 0.1667, 0.6667, 0.2223], ["H", 0.3333, 0.0, 0.2223], ["H", 0.1667, 0.1667, 0.2223], ["H", 0.3333, 0.5, 0.2223], ["H", 0.5, 0.8333, 0.2223], ["H", 0.5, 0.3333, 0.2223], ["H", 0.6667, 0.6667, 0.2223], ["H", 0.8333, 0.0, 0.2223], ["H", 0.6667, 0.1667, 0.2223], ["H", 0.8333, 0.5, 0.2223], ["H", 0.0, 0.8333, 0.2223], ["H", 0.0, 0.3333, 0.2223], ["Ba", 0.8165, 0.838, 0.6396], ["O", 0.1851, 0.8369, 0.9706], ["Ba", 0.4133, 0.8503, 0.9388], ["O", 0.7206, 0.7152, 0.6824], ["O", 0.9508, 0.4519, 0.5475], ["O", 0.8271, 0.5339, 0.8619], ["Ba", 0.2303, 0.9685, 0.6486], ["O", 0.821, 0.9826, 0.8356], ["O", 0.1538, 0.2011, 0.7385], ["O", 0.3266, 0.2052, 0.6781], ["O", 0.195, 0.5083, 0.6196], ["O", 0.5452, 0.872, 0.7013], ["O", 0.6522, 0.9263, 0.9015], ["O", 0.8269, 0.2026, 0.9693], ["O", 0.9589, 0.3409, 0.9196], ["Ba", 0.8017, 0.1599, 0.5643], ["Hf", 0.5608, 0.6647, 0.7053], ["O", 0.1752, 0.9458, 0.7949], ["O", 0.6648, 0.024, 0.773], ["O", 0.3297, 0.1735, 0.5498], ["Ba", 0.9394, 0.8381, 0.8171], ["O", 0.4719, 0.4666, 0.9677], ["O", 0.0053, 0.0505, 0.5479], ["O", 0.007, 0.9745, 0.9685], ["O", 0.6074, 0.7615, 0.7406], ["Ba", 0.8615, 0.5814, 0.6999], ["O", 0.5699, 0.4914, 0.7184], ["Ba", 0.4722, 0.22, 0.9406], ["O", 0.8482, 0.6051, 0.7887], ["O", 0.7206, 0.9762, 0.6052], ["Ba", 0.712, 0.1234, 0.873], ["O", 0.707, 0.8582, 0.5473], ["Hf", 0.806, 0.0791, 0.8041], ["O", 0.6781, 0.1471, 0.822], ["O", 0.8629, 0.6706, 0.9679], ["O", 0.1553, 0.8284, 0.5512], ["Ba", 0.4523, 0.0668, 0.7942], ["Ba", 0.8318, 0.4168, 0.8194], ["Ba", 0.9728, 0.4465, 0.6424], ["O", 0.8821, 0.1213, 0.7045], ["O", 0.5555, 0.2309, 0.8824], ["Hf", 0.8567, 0.3747, 0.9492], ["O", 0.8244, 0.6476, 0.5491], ["O", 0.0321, 0.7817, 0.7263], ["O", 0.6912, 0.2229, 0.665], ["O", 0.7203, 0.9906, 0.6566], ["O", 0.5973, 0.5982, 0.6239], ["O", 0.9093, 0.9891, 0.7837], ["Ba", 0.8788, 0.0575, 0.9388], ["O", 0.6343, 0.1282, 0.7238], ["O", 0.5339, 0.9965, 0.5484], ["Ba", 0.0381, 0.5815, 0.895], ["O", 0.0515, 0.6899, 0.6629], ["Hf", 0.562, 0.9294, 0.741], ["Ba", 0.1622, 0.3061, 0.6951], ["O", 0.96, 0.2807, 0.7968], ["Ba", 0.5351, 0.7255, 0.5778], ["Ba", 0.2496, 0.4467, 0.9406], ["O", 0.1233, 0.2916, 0.9707], ["Ba", 0.9462, 0.8645, 0.5757], ["Ba", 0.1813, 0.199, 0.7852], ["Ba", 0.6535, 0.6499, 0.9409], ["Ba", 0.5467, 0.3925, 0.6589], ["Ba", 0.133, 0.5943, 0.5754], ["O", 0.0324, 0.4767, 0.7128], ["Ba", 0.9083, 0.2801, 0.7446], ["O", 0.5066, 0.0348, 0.969], ["O", 0.3338, 0.6539, 0.9686], ["Ba", 0.2285, 0.7214, 0.7018], ["O", 0.6681, 0.8517, 0.9666], ["O", 0.3659, 0.871, 0.7489], ["Hf", 0.6997, 0.0785, 0.689], ["O", 0.7517, 0.2724, 0.6098], ["O", 0.457, 0.2839, 0.7743], ["O", 0.5665, 0.5409, 0.8926], ["Ba", 0.3676, 0.0107, 0.5774], ["O", 0.6521, 0.2946, 0.5476], ["Ba", 0.6145, 0.5482, 0.7679], ["Ba", 0.4191, 0.6817, 0.641], ["Hf", 0.6692, 0.4362, 0.8875], ["Ba", 0.4075, 0.2, 0.7262], ["Ba", 0.9291, 0.9439, 0.7354], ["Ba", 0.7578, 0.8061, 0.8799], ["O", 0.1458, 0.3528, 0.5483], ["O", 0.3758, 0.5706, 0.6864], ["O", 0.1405, 0.0128, 0.6103], ["Hf", 0.0303, 0.8238, 0.9477], ["O", 0.4973, 0.5001, 0.5509], ["O", 0.3042, 0.1514, 0.9702], ["Ba", 0.6745, 0.4558, 0.5789], ["O", 0.0133, 0.5099, 0.9696], ["O", 0.3397, 0.6779, 0.5487], ["O", 0.777, 0.4598, 0.9192], ["O", 0.9105, 0.8438, 0.9191], ["Ba", 0.103, 0.728, 0.7668], ["O", 0.4496, 0.9647, 0.6266], ["Ba", 0.2349, 0.2755, 0.5813], ["O", 0.1451, 0.7808, 0.921], ["O", 0.6821, 0.3511, 0.9694], ["Hf", 0.6611, 0.083, 0.6285]]}, "definitions": "The barrier for holes is the channel's valence edge less the insulator's, and that for electrons is the insulator's conduction edge less the channel's. By our own rule, the glass's valence edge passes over one filled level for every 20 anions, which in oxides usually puts it 0.2 to 0.7 eV under the highest, and with nitrogen can put it further. Its conduction edge passes over up to as many empty levels that are spread over fewer than ten atoms.", "run_times": ["r²SCAN and HSE06 on the channel's crystal (8 atoms): 8 s on 16 vCPUs (Intel Xeon).", "melt, quench and vibrations of the glass with PET-MAD, 6 runs (88 atoms): 1,099 to 1,543 s each on 4 vCPUs (AMD EPYC, Intel Xeon).", "r²SCAN relaxation of the glass in the DFT code, 6 runs (88 atoms): 592 to 990 s each on 16 vCPUs (AMD EPYC).", "levels of the glass in the DFT code, once with HSE06 and twice with dielectric-dependent PBE0, 6 runs (88 atoms): 307 to 771 s each on 16 vCPUs (AMD EPYC, Intel Xeon).", "melt and quench of the insulator on the channel with PET-MAD, 10 runs (268 atoms): 663 to 1,991 s each on 16 vCPUs (AMD EPYC, Intel Xeon).", "r²SCAN relaxation of the stack in the DFT code, 10 runs (364 atoms): 347 to 569 s each on 16 vCPUs (AMD EPYC, Intel Xeon)."]}